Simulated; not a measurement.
{"formula": "SrAg2SiS4", "space_group": "I222", "property": "point defect", "of": {"defect": "N on S's site"}, "method": {"name": "r²SCAN supercell at one k-point, searched from several starting structures in PBEsol, corrected for its size, and set against HSE06's band edges", "program": "VASP 6.6.1, with our DFT code for the band edges and the permittivity, and pydefect 0.10.1 for the correction", "known_error": "Twenty-four acceptors' levels were 0.26 eV from measured ones on average, and mostly too deep; formation energies were 0.5 eV off for Schottky and Frenkel pairs, nearly all in halides, and a like calculation of neutral oxygen vacancies was 0.8 eV off."}, "notes": ["Charges from +1 to −1 were calculated, in a supercell of 48 atoms whose images lie 10.2 Å apart. There, at one mean-value k-point, away from Γ, VASP relaxed ten defect structures with PBEsol, and then, with r²SCAN, the best at each charge that the defect held. A relaxation stops, often at its first step in the second functional, once it is predicted to gain under 4 meV more in the first or 8 meV in the second, and that gain is counted. One that runs out of steps may have up to 50 meV left. The size correction (after Kumagai and Oba) uses a static permittivity of 10.4 to 14.7 by axis.", "N₂ is taken as no richer than at 1000 K and 1 bar, and all else is at 0 K.", "Only the nearest neighbours are listed, so longer bonds may be left out.", "The remaining notes are on the crystal's structure and ground state.", "r²SCAN puts Cu's and Ag's filled d levels too high, so such a compound's gap is typically 0.6 to 1.1 eV too narrow, and can close."], "caution": "Some of these results are doubtful; see the notes after them.", "structure": {"cell": {"a": 6.747, "b": 6.841, "c": 7.626}, "sites": [["Ag", "4i", 0, 0, 0.2966], ["Sr", "2b", 0.5, 0, 0], ["Si", "2d", 0, 0.5, 0], ["S", "8k", 0.1827, 0.3164, 0.8422]], "relaxed_in": "r²SCAN", "starting_structure": "a calculated one, made by putting other elements into a structure from the Materials Project or the Crystallography Open Database and relaxing it with the learned potential PET-OMat"}, "values": {"host_band_gap_eV": 1.71, "stable_charges": [0, -1], "transition_levels": [{"charges": "0/-1", "above_valence_band_eV": 0.04, "below_conduction_band_eV": 1.67, "kind": "shallow acceptor"}], "formation_energy_with_fermi_level_at_valence_band_top_eV": {"0": 2.8, "-1": 2.84}, "formation_energy_with_fermi_level_in_mid_gap_eV": 1.99, "growth_for_these_energies": {"favours_the_defect": "most", "chemical_potentials_from_elements_at_0_K_eV": {"N": -1.03, "S": -0.5}, "in_equilibrium_with": ["elemental Ag", "N₂ gas at 1000 K and 1 bar", "solid Sr₂SiS₄ from the Materials Project", "solid Si₃N₄ from the Materials Project"]}}, "ground_state": {"method": "r²SCAN", "program": "our DFT code", "energy_above_hull_meV_per_atom": 0, "magnetic_order": "none"}, "notes_on_the_results": {"notes": ["Aligned by the mean electrostatic potential, HSE06's valence-band top lies 0.43 eV below r²SCAN's, and its conduction-band bottom 0.15 eV above r²SCAN's, whose gap is 1.13 eV with the supercell's settings. Unless it is said below, a deep level stays put while those edges move, so its depth changes by that edge's shift.", "The level (0/−1) is shallow: no deeper state of its hole was found by a search that began in PBEsol, and a hydrogen-like model with a calculated band mass of 0.43 free-electron masses binds it by roughly 0.04 eV.", "At a charge of −1, it has 1 Si at 1.67 Å and 2 Ag at 2.13 to 2.20 Å, where S had 1 Si at 2.13 Å and 2 Ag at 2.51 to 2.71 Å, and lies 0.6 Å off the site, and one Ag atom has moved 1.0 Å towards the defect's site.", "With the Fermi level at the valence-band top, the formation energy is 4.49 eV at a charge of +1. By these runs that charge is never stable, and in a larger cell the defect may not keep it."]}, "run_times": {"this_property": ["Our DFT code, r²SCAN single point (8 atoms, 4×4×4 k-mesh): 5 s on 4 vCPUs (AMD EPYC).", "Our DFT code, HSE06 single point (8 atoms, 96 k-points): 4.3 min on 16 vCPUs (AMD EPYC).", "Our DFT code, r²SCAN single point with band energies (8 atoms, 108 k-points, bands at 4 k-points): 11 s on 4 vCPUs (AMD EPYC).", "Our DFT code, r²SCAN DFPT Γ-point phonons, permittivity and Born charges with their ground state (8 atoms, 96 k-points, further k-points of its own for the field's response): 96 s on 4 vCPUs (Intel Xeon Platinum 8488C).", "pydefect, finite-size charge corrections, 8 runs: 2 to 3 s each on 4 vCPUs (AMD EPYC), summing to 18 s.", "Its runs, timed or not, include those on the perfect crystal, and any on an element, but not those behind its hull of competing phases."]}}